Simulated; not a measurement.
{"subject": "Segregation of P in place of Ni to the coincidence interface of NiAl(110) with O-terminated α-quartz SiO2(0001)", "series": ["Guests in place of Ni at the coincidence interface of NiAl(110) with O-terminated α-quartz SiO2(0001), in which the guest changes", "P in place of Ni at the interfaces of NiAl (CsCl type), in which the other material or the faces that meet changes"], "method": "Plane-wave PAW r²SCAN, at a cutoff of 540 eV, with no spin–orbit coupling, zero-point energy or entropy. The periodic cell has 320 sites and one guest for every 1.74 nm² of the interface, 8.6 Å from its images. Its size is fixed, and its second interface, whose atoms are held, is 12.1 Å away across the NiAl. The learned potential PET-MAD proposed forms at the interface from 114 starts. r²SCAN relaxed 9 of those forms, mostly the likeliest to be lowest. The perfect crystal, in a cell of 128 sites, was searched likewise. Throughout, the perfect crystal included, the guest replaces one Ni atom. It may prefer another sort of site, which isn't compared here. A guest beside a vacancy wasn't tried, and a large one may lie lower there. Nor was it tried on the sites of the SiO2 or inside that, where it may lie lower. Relaxations ran to 0.015 eV/Å, looser than the program's default, on 2 k-points with a Gaussian smearing of 0.25 eV. Each energy is a single point on 14 k-points, at a smearing of 0.15 eV, with a search for lower electronic states, extrapolated to no smearing. In those the program solves a few k-points and interpolates to the rest, which isn't its default, and the search's trials take a coarser mesh. The other cells' meshes are about as dense. The other methods are such single points on r²SCAN's lowest structures, scaled to their own volume of NiAl: PBEsol (510 eV, lengths × 0.9993) and RPBE (510 eV, lengths × 1.0186). Neighbours are an element's atoms up to 1.25 times as far as its nearest. A segregation energy is a form's energy less that of the guest's lowest form in the perfect crystal, so a negative one means that the interface binds it. Whether the guest would dissolve or precipitate isn't tested.", "known_errors": "In our tests on 6 cases at interfaces, twice the area moved the lowest segregation energy by 0.04 eV on average (8% of the mean size, and at most 0.11 eV), and the change in the work of separation by 0.07 eV on average (8% of the mean size, and at most 0.18 eV). Harder searches on other potentials found a form over 0.05 eV lower, in the bulk or at the interface, in none of 20 random cases, and on the faces in 4 of 20. None of those tests had a compound wire or SiO2. ", "lab_check": "Too few measurements could be compared to pass or fail our segregation energies at interfaces. Against the only one, a loosely measured enthalpy at Al's interface with Al₂O₃, r²SCAN bound the guest too weakly, by 57% of the measured size.", "clean_interface": {"method": "r²SCAN", "surface_cells_of_wire_and_partner": [15, 8], "angle_between_their_shortest_lattice_vectors_deg": 30.0, "wire_strain_percent": 0, "partner_principal_strains_percent": [2.9, 0.8], "wire_thickness_A": 12.1, "partner_thickness_A": 10.9, "wire_atoms_in_a_full_layer": 30, "wire_atoms_added_at_the_interface": 4, "wires_outer_layers": [{"atoms": 5, "spacing_from_the_partners_first_layer_A": 0.46}, {"atoms": 29, "spacing_from_the_partners_first_layer_A": 2.39}], "pairs_across_the_interface": {"Al-O": {"shortest_A": 1.72, "within_2.24_A": {"pairs_per_nm2": 14.4, "mean_A": 1.88}}, "Al-Si": {"shortest_A": 2.82}, "Ni-O": {"shortest_A": 2.18, "within_2.28_A": {"pairs_per_nm2": 1.1, "mean_A": 2.21}}, "Ni-Si": {"shortest_A": 3.21}}, "work_of_separation_J_m2": 5.68, "parted_face": "The faces keep the interface's own arrangement or number of atoms, so they aren't both perfect.", "work_of_adhesion_against_a_perfect_face_J_m2": 5.0, "work_of_parting_one_layer_within_the_wire_J_m2": 3.37, "bonds_that_the_partners_bare_face_formed_A": {"O-O": [1.44, 1.61, 1.61, 1.61, 1.61, 1.62, 1.62]}, "partner": "Every layer of it has distorted, by 0.31 to 1.19 Å.", "found_by": "learned potentials' searches over translations and the number of the wire's formula units, with the lowest forms relaxed in r²SCAN. The orientation and termination were chosen, and the interface was kept sharp.", "antisites": "The clean interface already has Ni on sites of the crystal's Al (1.3 to 1.6 Å from the plane). Sites here are named by their atoms in the clean cell. So a guest or vacancy in such an atom's place is really on the other sublattice, and its binding includes that antisite's removal, while the other element in its place restores the crystal's order."}, "in_the_perfect_crystal": [{"form": "in place of Ni", "r²SCAN": {"site_without_the_guest": {"neighbours": "8 Al at a mean 2.48 Å and 6 Ni at a mean 2.86 Å", "Voronoi_volume_A3": 11.7}, "guest_to_neighbours_A": {"Al": [2.55, 2.55, 2.55, 2.55, 2.55, 2.55, 2.56, 2.56], "Ni": [2.88, 2.89, 2.89, 2.9, 2.9, 2.9]}, "guest_Voronoi_volume_A3": 12.6, "largest_move_of_the_host_A": 0.08, "guest_Bader_charge_e": -2.03}}], "at_the_interface": [{"form": "in place of Ni, 1.6 Å from the plane", "such_places_per_nm2": 0.57, "r²SCAN": {"site_without_the_guest": {"neighbours": "5 Ni at a mean 2.43 Å and 5 Al at a mean 2.67 Å", "Voronoi_volume_A3": 14.8}, "guest_to_neighbours_A": {"Ni": [2.29, 2.29, 2.32, 2.32, 2.36], "Al": [2.69, 2.85, 2.85, 2.9, 2.97]}, "guest_Voronoi_volume_A3": 15.0, "largest_move_of_the_host_A": 0.53, "guest_Bader_charge_e": -0.78, "segregation_energy_eV": -3.87}}, {"form": "in place of Ni, 1.4 Å from the plane", "such_places_per_nm2": 0.57, "r²SCAN": {"site_without_the_guest": {"neighbours": "4 Al at a mean 2.64 Å and 6 Ni at a mean 2.47 Å", "Voronoi_volume_A3": 12.4}, "guest_to_neighbours_A": {"Ni": [2.3, 2.31, 2.33, 2.38, 2.39, 2.41], "Al": [2.34, 2.86]}, "guest_Voronoi_volume_A3": 11.9, "largest_move_of_the_host_A": 0.18, "guest_Bader_charge_e": -1.13, "segregation_energy_eV": -3.33}}, {"form": "in place of Ni, 1.6 Å from the plane", "such_places_per_nm2": 0.57, "r²SCAN": {"site_without_the_guest": {"neighbours": "5 Al at a mean 2.44 Å, 4 Ni at a mean 2.68 Å and 2 O at a mean 2.97 Å", "Voronoi_volume_A3": 14.7}, "guest_off_that_site_A": 0.43, "guest_to_neighbours_A": {"Ni": [2.22, 2.51], "Al": [2.4, 2.49, 2.59, 2.68, 2.74], "O": [2.97, 3.05, 3.35]}, "guest_Voronoi_volume_A3": 16.3, "largest_move_of_the_host_A": 0.25, "guest_Bader_charge_e": -1.57, "segregation_energy_eV": -3.07}}, {"form": "off its site, 1.9 Å from the plane, with one Ni site left empty 1.6 Å away", "such_places_per_nm2": 0.57, "r²SCAN": {"site_without_the_guest": {"neighbours": "8 Al at a mean 2.54 Å and 6 Ni at a mean 2.84 Å", "Voronoi_volume_A3": 12.1}, "guest_off_that_site_A": 1.64, "guest_to_neighbours_A": {"Ni": [2.3, 2.32, 2.34, 2.38], "Al": [2.41, 2.55, 2.62, 2.67], "O": [3.16, 3.56, 3.69]}, "guest_Voronoi_volume_A3": 14.0, "largest_move_of_the_host_A": 1.45, "guest_Bader_charge_e": -1.33, "segregation_energy_eV": -2.78}}, {"form": "in place of Ni, 1.3 Å from the plane", "such_places_per_nm2": 0.57, "r²SCAN": {"site_without_the_guest": {"neighbours": "6 Al at a mean 2.73 Å and 6 Ni at a mean 2.52 Å", "Voronoi_volume_A3": 13.0}, "guest_to_neighbours_A": {"Ni": [2.28, 2.29, 2.32, 2.33, 2.4, 2.48], "Al": [2.67, 2.85, 2.87, 2.95, 2.97, 3.32]}, "guest_Voronoi_volume_A3": 13.1, "largest_move_of_the_host_A": 0.63, "guest_Bader_charge_e": -0.8, "segregation_energy_eV": -2.73}}, {"form": "in place of Ni, 2.2 Å from the plane", "such_places_per_nm2": 0.57, "r²SCAN": {"site_without_the_guest": {"neighbours": "7 Al at a mean 2.48 Å and 5 Ni at a mean 2.68 Å", "Voronoi_volume_A3": 11.6}, "guest_off_that_site_A": 1.45, "guest_to_neighbours_A": {"Ni": [2.19, 2.23, 2.3], "Al": [2.34, 2.44, 2.62]}, "guest_Voronoi_volume_A3": 14.0, "largest_move_of_the_host_A": 1.25, "guest_Bader_charge_e": -1.34, "segregation_energy_eV": -2.6}}, {"form": "in place of Ni, 1.4 Å from the plane (the roomiest site)", "such_places_per_nm2": 0.57, "r²SCAN": {"site_without_the_guest": {"neighbours": "6 Al at a mean 2.50 Å and 4 Ni at a mean 2.80 Å", "Voronoi_volume_A3": 15.5}, "guest_off_that_site_A": 0.49, "guest_to_neighbours_A": {"Ni": [2.32, 2.63], "Al": [2.44, 2.47, 2.63, 2.68, 2.75]}, "guest_Voronoi_volume_A3": 17.0, "largest_move_of_the_host_A": 0.31, "guest_Bader_charge_e": -1.69, "segregation_energy_eV": -2.39}}, {"form": "in place of Ni, 2.4 Å from the plane (the tightest site)", "such_places_per_nm2": 0.57, "r²SCAN": {"site_without_the_guest": {"neighbours": "7 Ni at a mean 2.79 Å and 7 Al at a mean 2.46 Å", "Voronoi_volume_A3": 11.4}, "guest_off_that_site_A": 1.14, "guest_to_neighbours_A": {"Ni": [2.15, 2.16, 2.17, 2.38], "Al": [2.45, 2.51, 2.55, 2.8, 2.93]}, "guest_Voronoi_volume_A3": 11.8, "largest_move_of_the_host_A": 1.09, "guest_Bader_charge_e": -1.09, "segregation_energy_eV": -1.72}}], "lowest_form": {"segregation_energy_eV": {"r²SCAN": -3.87, "PBEsol": -3.48, "RPBE": -3.34}, "agreement": "The methods agree on the sign. In r²SCAN, PBEsol and RPBE the interface binds the guest. They span 0.53 eV, or 14% of the largest."}, "cohesion": {"method": "The cell is parted between its two materials by 13 Å of vacuum, with a dipole correction, and relaxed. The change in the work of separation is the guest's energy on the faces less that in its lowest form at the interface (Rice and Wang's measure), so a positive one strengthens it and a negative one embrittles it. This is ideal brittle parting, with no plasticity, and it matters only as far as the guest gathers there. r²SCAN relaxed 5 of the potential's forms on the faces. The two materials stay joined at the cell's second interface.", "lab_check": "This sort missed its lab check, of the sign of a guest's effect on adhesion. With the guest in the lowest form that counted on either face, r²SCAN (in some cases r²SCAN+rVV10) had the right sign in 12 of 13 cases where it lowers a measured adhesion, and in 6 of 11 where it raises one (3 of 11 before we found values on oxides' faces unsound, and stopped counting them). With the guest kept on the wire's face those were 9 of 13 and 9 of 11. Most of the measurements are loose, and a bare face can be far more reactive than a real one.", "doubts": ["The bare oxygen-rich face is far more reactive than a real one, and the lowest way of pairing its oxygens wasn't searched for.", "Some of these results are doubtful; see the notes after them."], "with_the_guest_on_the_face_of_the_wire": {"form": "in place of Ni, 0.2 Å beneath the outermost plane of the face of NiAl", "r²SCAN": {"site_without_the_guest": {"neighbours": "2 Ni at a mean 2.37 Å and 3 Al at a mean 2.50 Å"}, "guest_to_neighbours_A": {"Ni": [2.3, 2.32], "Al": [2.44, 2.55, 2.55]}, "largest_move_of_the_host_A": 0.1, "guest_Bader_charge_e": -1.42, "change_in_work_function_eV": 0.14, "segregation_energy_eV": -4.04}, "at_this_coverage": {"r²SCAN": {"J_m2": -0.02, "percent_of_the_clean_work": -0.3}}}, "with_the_guest_on_the_face_of_the_other_material": "No value is given. That parting may be the easier one.", "notes_on_the_results": {"doubts": ["Relaxed again without the guest, the host of the form on the NiAl ends in another form, 0.59 eV below the clean parted cell in r²SCAN. The guest's energies there count from that host. If it takes that form only once the guest has gone, they're too high by as much.", "In r²SCAN, PBEsol and RPBE, on the faces, the cell without the guest is magnetic, and the guest can change its moments.", "The clean NiAl parts more easily within itself, so this isn't where the joint would break, and its own atoms may also gain by staying on the other face.", "So its faces are metastable, and the value of a guest that disturbs them is unsure by up to about 1.0 eV."]}}, "structure": {"about": "The lowest form at the interface, relaxed in r²SCAN, in Å, from the guest outwards. The interface is normal to z.", "cell": [[8.591, 0.0, 0.0], [0.0, 20.248, 0.0], [-0.206, -1.118, 22.998]], "atoms": "P 0.00 0.00 0.00; Ni 1.39 0.00 -1.82; Ni 1.26 -1.91 0.09; Ni -1.52 -0.03 -1.75; Ni 1.25 1.95 -0.11; Ni -1.45 1.86 -0.07; Al -0.12 -2.04 -1.74; Al -0.09 2.04 -1.99; Al 2.83 0.11 0.37; Al -0.03 2.18 1.92; Al -2.93 0.06 0.53; O 2.56 -0.46 2.02; O -1.54 1.48 2.53; O 1.11 1.58 3.07; O -2.96 -1.24 1.80; Al -0.06 -0.04 -3.86; Al 2.83 -2.04 -1.69; Si 2.07 0.35 3.31; Al -2.87 -2.07 -1.70; Al 2.85 1.98 -1.89; Ni -0.15 3.97 0.27; O -1.01 -1.53 3.61; Al -2.96 2.01 -1.90; Al -0.06 -4.05 0.68; O -1.55 -3.44 1.74; Si -2.18 -2.29 2.77; Ni 1.38 -2.04 -3.73; Ni 1.31 -4.01 -1.52; Ni -1.48 -2.05 -3.76; Ni -4.27 -0.08 -1.59; Ni 1.42 1.95 -3.91; Ni 1.37 4.00 -1.79; Ni -1.53 2.00 -3.91; Ni -1.46 -4.11 -1.62; O 1.46 -0.69 4.39; Ni -1.49 4.03 -1.89; Ni 4.22 2.06 0.10; Al 2.86 -0.06 -3.81; Ni -4.29 -2.13 0.21; Al 2.58 4.02 0.44; Al -2.93 -0.05 -3.82; Al -2.77 3.98 0.24; Si -2.13 2.48 3.64; Al 2.80 -4.03 0.42; Si 0.00 -1.25 4.86; Al -2.85 -4.18 0.46; O 1.55 -4.50 1.80; Al 3.88 2.60 2.35; O 3.48 1.30 3.76; O -0.86 3.49 3.94; O 2.74 4.00 2.39; Al -0.03 -4.07 -3.66; Al -0.04 4.02 -3.87; O -3.36 3.35 3.13; O -3.16 -3.10 3.81; O -2.69 1.64 4.92; Al -0.48 5.47 2.07; O -0.59 -0.15 5.90; Ni 4.26 -2.08 -3.73; Ni 1.38 -0.06 -5.88; Ni 4.20 4.03 -1.73; Ni -1.47 -0.05 -5.90; Ni 4.29 -4.06 -1.63; Ni 4.23 1.98 -3.97; Al 2.80 -4.07 -3.64; Al 2.80 4.00 -3.81; Al -2.88 -4.08 -3.68; Al -0.05 -2.07 -5.85; O 0.16 -2.67 5.63; O 2.89 -3.88 3.94; Ni 1.31 6.10 0.16; Ni -1.51 6.07 0.02; Al -0.04 1.97 -5.94; Al -0.03 6.01 -1.81; Al -2.95 4.02 -3.83; Ni -1.41 -6.15 0.13; Al -0.01 -6.10 -1.72; Ni 1.36 -6.19 0.20; Si 2.05 -5.10 3.27; Si 0.07 3.79 5.25; Si 2.17 5.08 3.51; O 1.55 4.22 4.76; O 0.10 2.44 6.11; O 1.02 5.94 2.83; Al 2.81 -2.07 -5.78; Al -2.87 -2.07 -5.81; O 0.71 -5.44 4.07; Al 2.80 6.03 -1.71; Al 2.78 1.95 -5.96; Si -4.27 1.44 5.21; Al -2.91 1.95 -5.95; Al 2.79 -6.10 -1.69; Al -2.95 6.03 -1.83; Al -2.90 -6.11 -1.70; Si -0.29 1.09 6.90; O -1.63 6.11 3.22; O 4.02 0.04 5.87; Ni 1.34 -4.07 -5.69; Ni -1.42 -4.11 -5.69; Ni 1.38 3.99 -5.85; Ni -1.49 3.99 -5.85; Ni 1.40 6.04 -3.77; Ni -1.45 -6.12 -3.67; Ni 1.38 -6.11 -3.72; Ni 4.26 -0.07 -5.93; Ni -1.48 6.07 -3.80; Ni -4.27 6.04 0.13; Ni 4.21 -6.09 0.16; Si -4.34 -3.67 4.80; O 3.76 2.67 6.05; O 4.00 -2.59 5.97; Si -0.35 -3.72 6.75; O 2.96 -6.40 3.18; O -0.63 4.98 6.07; O 1.02 0.82 7.79; Al -0.02 -0.07 -7.91; O -1.67 -6.57 4.10; Si -0.38 -6.19 4.99; O 3.32 6.06 4.06; O -0.79 -5.13 6.12; Si 4.04 -1.24 6.84; O -1.63 1.30 7.79; Al -0.10 8.06 0.15; Al 0.00 -8.13 0.33; Ni 4.28 -4.10 -5.66; Ni 4.20 3.99 -5.83; Ni 4.18 6.03 -3.76; Ni 4.25 -6.09 -3.68; O 2.72 -1.18 7.76; O -1.67 -3.20 7.50; Ni 1.34 -2.09 -7.98; Ni 1.47 8.07 -1.66; Al -0.05 6.03 -5.81; Al -0.02 -6.13 -5.74; Ni -1.54 8.06 -1.78; O -3.19 -1.11 7.70; Ni -1.42 1.96 -8.06; Al 2.84 -0.09 -7.92; Ni 1.35 -8.12 -1.77; Ni -1.38 -2.09 -8.07; Ni -1.48 -8.14 -1.74; Ni 1.30 1.98 -8.12; Al -2.91 -0.08 -7.95; O -4.04 -5.09 5.55; Al 2.90 8.03 0.70; Al -2.84 8.12 0.58; Si -2.06 7.57 3.61; Ni 2.82 -8.17 0.16; Al -2.95 -8.13 0.52; O 0.86 -3.90 7.79; O -3.81 5.14 5.98; Al 2.79 -6.11 -5.68; Al -0.08 4.03 -7.84; Al 2.79 6.03 -5.83; Al 3.44 -7.81 2.31; Al -2.87 -6.12 -5.70; Al -2.94 6.01 -5.78; Al -0.04 -4.12 -7.83; O -3.33 -7.87 2.40; Al -0.01 8.06 -3.74; Si 2.09 0.01 8.67; Al -0.05 -8.15 -3.77; Al 2.79 -4.10 -7.58; Si -2.23 -2.11 8.54; Si -4.33 3.95 6.93; Si -2.27 -8.01 3.64; O -3.06 3.53 7.81; Al -2.82 -4.13 -7.65; Ni 4.26 -2.12 -7.80; O -2.44 8.54 2.35; Al -2.96 3.98 -7.78; Al 2.78 3.99 -7.86; Ni 4.24 1.94 -7.99; Ni 4.23 8.08 -1.61; Al 2.81 8.08 -3.70; Si -2.19 2.52 8.71; Ni 4.29 -8.11 -1.77; Al -2.96 8.06 -3.75; Al 2.82 -8.12 -3.74; Al -2.89 -8.14 -3.74; O -0.96 -1.42 9.25; Si -0.39 6.22 7.06; O -3.14 7.49 4.80; Si -4.33 6.50 5.29; O 0.22 -7.53 5.68; O 3.01 4.45 7.80; O 3.15 8.60 2.41; O -0.78 8.58 4.04; O -1.11 -9.00 3.25; O 0.14 7.50 6.23; O 3.34 0.89 9.18; O -0.87 3.23 9.26; O 2.88 -5.58 7.59; Ni -1.46 -0.20 -9.81; Ni 1.49 -0.06 -9.81; Ni -1.36 -6.11 -7.71; Si 4.06 -6.18 6.66; Ni -1.49 8.05 -5.74; Ni -1.52 6.03 -7.84; Si 1.98 -4.70 8.62; O 0.73 5.81 8.13; Ni 1.42 8.05 -5.80; Ni 1.34 6.07 -7.90; Ni 1.40 -6.16 -7.84; O 1.35 -0.50 9.99; Ni 1.36 -8.17 -5.79; Al -0.82 9.80 2.38; Ni -1.47 -8.17 -5.81; Ni 1.31 10.05 0.24; O 3.45 -7.53 5.95; Ni -1.42 -10.10 0.06; Al 0.00 10.08 -1.79; Si 0.23 8.80 5.32; O 1.71 9.00 4.70; O 0.99 10.00 2.40; O -1.80 6.59 7.77; O 3.49 7.39 6.40; Si 2.26 9.60 3.28; O -3.10 -8.66 4.87; O 2.88 -3.57 9.35; Si 2.00 5.13 8.84; O 3.13 -9.23 3.80; Al -0.06 2.20 -10.28; O -3.25 -6.58 7.54; O -3.16 -2.73 9.68; Al 2.90 -2.24 -9.90; Al -2.98 -2.16 -9.91; Ni 1.65 -4.24 -9.56; Al -2.87 1.97 -10.00; Ni 4.20 -6.10 -7.58; Al 2.79 2.06 -10.02; Si -0.03 -1.13 10.54; Al 0.00 -2.40 -10.33; Ni -1.67 4.08 -9.66; O -3.12 2.09 9.95; Al 2.79 10.14 -1.67; Al -2.93 10.09 -1.76; Ni 1.33 4.23 -9.71; Ni 4.23 5.98 -7.85; Ni 4.19 8.05 -5.73; Ni -1.70 -4.24 -9.75; Ni 4.20 0.04 -9.92; O 1.52 4.01 9.89; Ni -1.48 10.06 -3.75; Ni 4.31 -8.13 -5.73; Ni 1.41 10.09 -3.76; Ni 4.28 10.10 0.13; Si -0.02 -8.68 6.80; Si 3.96 -8.90 5.26; Si 0.07 3.60 10.52; Ni 4.27 -4.21 -9.37; Al -0.08 8.09 -7.70; O -1.27 -6.23 9.30; O 1.25 -5.63 9.72; Al -0.07 -8.18 -7.82; Ni 4.28 4.05 -9.70; Si 4.20 1.25 10.51; O -1.31 -8.34 7.70; Si -2.21 -7.29 8.55; Al -2.97 8.02 -7.65; O -0.64 0.97 -11.45; Al 2.88 -8.12 -7.63; Ni 4.22 10.12 -3.72; Al -0.05 10.07 -5.79; Al -2.88 -8.09 -7.84; Al 2.87 8.08 -7.87; Si -4.36 -3.64 10.21; Al -0.10 -6.29 -9.87; Ni -2.91 -6.29 -9.46; O 0.48 -2.35 11.48; Al -0.23 6.19 -9.98; O 1.31 -8.79 7.72; O 2.73 6.34 9.62; O -0.25 -10.13 6.12; Si -2.47 7.58 8.85; Al 2.83 10.08 -5.76; Si 3.75 8.77 7.20; Al -2.92 10.08 -5.74; Al 2.83 6.14 -9.89; O 0.54 3.46 -11.46; O -3.74 0.09 11.45; Si -0.16 -5.98 10.48; Al -3.04 6.21 -9.92; O -3.88 -5.15 10.23; Al 3.05 -6.26 -9.96; O 4.18 -1.90 -11.26; O -0.60 4.82 11.29; O 3.44 3.11 -11.39; O -3.49 8.62 8.12; O 2.41 9.04 8.06; O -0.66 -4.77 11.46; O -3.30 6.74 9.96; O 3.91 -10.19 6.22; Ni 1.23 8.01 -9.61; Ni -1.57 8.19 -9.52; Ni 1.59 -8.20 -9.51; O -1.23 8.30 9.61; Ni 1.47 10.08 -7.83; Ni -1.58 10.09 -7.83; Al -3.51 -4.99 -11.36; O -3.03 -8.15 9.66; Si 3.86 6.65 10.71; Si 1.88 -9.85 8.79; Ni 4.08 -8.44 -9.60; Ni 4.27 10.12 -7.72; O 0.01 -7.30 11.40; Ni -3.95 8.68 -9.64; O 4.13 6.50 -11.23; O 3.16 -9.26 9.53; Si -0.25 9.05 10.63; O 3.68 -7.46 11.30; Al -0.01 10.14 -9.72; O 0.67 -10.18 9.80; Si -4.27 -8.73 10.50; Al 2.62 9.98 -10.35; O -0.98 -9.42 -11.18; O 1.00 9.38 -11.33; O -3.55 -8.71 -11.45; Al -2.59 10.53 -10.30; O 3.73 9.11 -11.48"}, "run_times": ["relaxations with the learned potential PET-MAD, which propose the guest's sites, 3 runs (128 to 320 atoms): 58 to 2,917 s each on 16 vCPUs (AMD EPYC).", "r²SCAN relaxation, 2 runs (128 atoms): 101 to 140 s each on 8 vCPUs (AMD EPYC).", "r²SCAN single point, with a search for lower electronic states, in the DFT code, 4 runs (128 to 320 atoms): 41 to 448 s each on one H100.", "r²SCAN single point, with a search for lower electronic states, in the DFT code (128 atoms): 213 s on 16 vCPUs (AMD EPYC).", "PBEsol stresses of the perfect crystal, for its lattice, in the DFT code (2 atoms): 5 s on 16 vCPUs (AMD EPYC).", "PBEsol single point, with a search for lower electronic states, in the DFT code (128 atoms): 213 s on 16 vCPUs (Intel Xeon).", "PBEsol single point, with a search for lower electronic states, in the DFT code, 4 runs (128 to 320 atoms): 19 to 124 s each on one H200.", "RPBE stresses of the perfect crystal, for its lattice, in the DFT code (2 atoms): 7 s on 16 vCPUs (AMD EPYC).", "RPBE single point, with a search for lower electronic states, in the DFT code (128 atoms): 95 s on 16 vCPUs (AMD EPYC).", "RPBE single point, with a search for lower electronic states, in the DFT code, 4 runs (128 to 320 atoms): 23 to 176 s each on one H100.", "r²SCAN relaxation, 12 runs (320 atoms): 18 to 104 s each on one H200.", "r²SCAN relaxation, 11 runs (320 atoms): 245 to 645 s each on 16 vCPUs (AMD EPYC, Intel Xeon).", "r²SCAN single point, with a search for lower electronic states, in the DFT code, 10 runs (320 atoms): 88 to 514 s each on one H200.", "r²SCAN relaxation, 4 runs (320 atoms): 18 to 118 s each on one H100.", "RPBE single point, with a search for lower electronic states, in the DFT code, 3 runs (320 atoms): 39 to 150 s each on one H200.", "PBEsol single point, with a search for lower electronic states, in the DFT code, 3 runs (320 atoms): 121 to 130 s each on one H100."]}